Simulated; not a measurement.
{"formula": "GeO2", "space_group": "P4_2/mnm", "property": "relaxed structure and ground state", "method": {"name": "r²SCAN", "program": "VASP 6.6.1", "in_general": "The crystal is relaxed with density functional theory in VASP, a plane-wave PAW code, using r²SCAN, a meta-GGA functional, with spin. DFT starts from a learned potential's guess (PET-MAD or PET-OMat) where that lies near the starting structure, and from the starting structure too where the guess goes far. A few collinear magnetic orders are tried wherever a moment survives, and the relaxation keeps the starting symmetry unless such an order lowers it. All this is at 0 K, for perfectly ordered crystals, without zero-point energy, spin–orbit coupling, a Hubbard U or long-range dispersion forces. VASP gives the energies, forces and stresses, and our own optimiser moves the atoms and the cell, with the stress corrected for the finite cutoff."}, "structure": {"cell": {"a": 4.416, "c": 2.877}, "sites": [["Ge", "2a", 0, 0, 0], ["O", "4f", 0.306, 0.306, 0]], "relaxed_in": "r²SCAN", "starting_structure": "a measured one from the Crystallography Open Database", "before_relaxation": {"space_group": "P4_2/mnm", "cell": {"a": 4.397, "c": 2.863}, "sites": [["Ge", "2a", 0, 0, 0], ["O", "4f", 0.3063, 0.3063, 0]]}}, "values": {"volume_Å3_per_atom": 9.35, "density_g_per_cm3": 6.19, "formation_energy_eV_per_atom": -1.807, "cohesive_energy_eV_per_atom": 4.97, "band_gap_eV": 2.4, "least_direct_gap_eV": 2.4, "magnetic_order": "none"}, "measured": ["Measured at an unlisted temperature: a = 4.397 Å and c = 2.863 Å (Haines et al., Physics and Chemistry of Minerals, 2000; COD 9006849). The relaxed volume is 1.4% larger. In the measured cell, the relaxed fractional coordinates put every atom within 0.01 Å of its measured place."], "notes_on_the_results": {"notes": ["Relaxed GeO₂: space group P4_2/mnm, 6 atoms in the primitive cell, 9.35 Å³ per atom, 6.19 g/cm³", "Neighbours: Ge has 6 O (4 at 1.88 and 2 at 1.91 Å) [GeO₆ octahedron, angles 80 to 100°]. O has 3 Ge (2 at 1.88 and 1 at 1.91 Å). The shortest Ge–Ge distance is 2.88 Å.", "Formation energy: −1.807 eV per atom, from Ge (space group Fd-3m) and O₂ molecules.", "Magnetism: no moments survive from a start with parallel spins.", "Band gap (r²SCAN): 2.40 eV, direct, at Γ."]}, "run_times": {"this_calculation": ["VASP, r²SCAN single point, 2 runs (6 atoms): 45 s (80 k-points, spin-polarised, light settings) and 45 s (350 k-points) on 4 vCPUs (AMD EPYC).", "The learned potential PET-OMat, finite-difference Hessian to precondition DFT's relaxation (6 atoms): 12 s on 4 vCPUs (AMD EPYC).", "VASP, r²SCAN relaxation (6 atoms, 80 k-points, 2 steps): 54 s on 4 vCPUs (AMD EPYC).", "VASP, r²SCAN single point with band energies (6 atoms, 160 k-points, bands at 121 k-points): 78 s on 4 vCPUs (AMD EPYC).", "Together these used 16 vCPU-minutes."]}}